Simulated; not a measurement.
{"formula": "Sr3LaFe2O8", "space_group": "Amm2", "property": "magnetic ground state among collinear orders", "method": {"name": "r²SCAN+U (U = 2.5 eV on Fe)", "program": "dft", "known_error": "On oxides and halides with a U in our tests, it told rightly whether a magnet has a net moment or is an antiferromagnet in 158 of 184, missed measured ordered moments by 0.3 μB on average, and gave an order to 10 of 11 that really have none. Its competing phases and elements may have used any of our builds. Put on one zero, their energies agreed within 0.13 meV per atom in nine of ten, but about one magnetic run in fifty ended in another state."}, "notes": ["The moments are spins alone, and a site's is that within a sphere whose radius is about 0.4 of its atom's shortest bond.", "A label such as Fe1 counts that element's sites, in the structure's order.", "In our tests on oxides, the gap in r²SCAN with a U missed measured ones by 0.5 eV on average, and was about as often too wide as too narrow."], "caution": "Some of these results are doubtful; see the notes after them.", "structure": {"cell": {"a": 5.427, "b": 5.42, "c": 12.744}, "sites": [["Sr", "2a", 0, 0, 0], ["Sr", "2a", 0, 0, 0.2885], ["Sr", "2b", 0.5, 0, 0.4994], ["La", "2b", 0.5, 0, 0.7872], ["Fe", "2a", 0, 0, 0.6397], ["Fe", "2b", 0.5, 0, 0.145], ["O", "2a", 0, 0, 0.4856], ["O", "2a", 0, 0, 0.8031], ["O", "2b", 0.5, 0, 0.3087], ["O", "2b", 0.5, 0, 0.9682], ["O", "8f", 0.257, 0.247, 0.1451]], "relaxed_in": "r²SCAN+U (U = 2.5 eV on Fe)", "starting_structure": "a guess, made by putting other elements into another crystal's structure, and relaxing or resizing it with learned potentials"}, "values": {"magnetic_order": "antiferromagnetic", "kind_of_order_is_decided_in_this_method": true, "net_moment_μB_per_formula_unit": 0.0, "site_moments_μB": {"Fe1": [3.79, -3.79], "Fe2": [3.54, -3.54], "O1": [0.12, -0.12], "O2": [0.06, -0.06], "O3": [0.16, -0.16], "O4": [0.1, -0.1], "O5": [0.11, -0.11]}, "list_of_orders": [{"order": "the ground state's order (spins opposed in none of the Fe1–Fe2 pairs at 3.84 Å, all at 6.86 Å and all of the Fe2–Fe2 pairs at 6.92 Å)", "energy_meV_per_magnetic_atom": -1.9}, {"order": "parallel spins", "energy_meV_per_magnetic_atom": 0}, {"order": "spins opposed in half of the Fe1–Fe2 pairs at 3.84 Å, half at 6.86 Å and none of the Fe2–Fe2 pairs at 6.92 Å", "energy_meV_per_magnetic_atom": 18.6}, {"order": "spins opposed in all of the Fe1–Fe2 pairs at 3.84 Å, all at 6.86 Å and none of the Fe2–Fe2 pairs at 6.92 Å", "energy_meV_per_magnetic_atom": 157}]}, "ground_state": {"method": "r²SCAN+U", "program": "dft", "energy_above_hull_meV_per_atom": 7}, "notes_on_the_results": {"notes": ["By their coarse meshes of k-points, the list's energies can be several meV off.", "Spins are parallel out to 5.42 Å, and opposed in all of the Fe1–Fe2 pairs at 6.86 Å and in all of the Fe1–Fe1 pairs at 6.92 Å. The spins form alternating (001) layers, 6.4 Å apart. The pairs that O bridges at over 140° are Fe–O–Fe at 3.84 Å (178°), all parallel.", "This is the lowest state found from 13 collinear starts. The list's distances and energies, per Fe, are from rougher runs with fewer k-points, on the structure relaxed from parallel spins. With the full k-points, and relaxed only where that promised a gain, this state lies 2.0 meV per Fe below parallel spins. Relaxing this order promised next to no gain, so its structure is the one to which the parallel start relaxed. The list leaves out further states, from +18.8 up.", "The electrons with a U may settle in several states, and this is the lowest that a search found in this cell."]}}